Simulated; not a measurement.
{"formula": "Cs5OBr2", "space_group": "C2", "property": "magnetic ground state among collinear orders", "method": {"name": "r²SCAN+rVV10", "program": "dft", "known_error": "On insulators without a U in our tests, it told rightly whether a magnet has a net moment or is an antiferromagnet in 124 of 135, missed measured ordered moments by 0.4 μB on average, and gave an order to 9 of 22 that really have none. Its competing phases and elements may have used any of our builds. Put on one zero, their energies agreed within 0.13 meV per atom in nine of ten, but about one magnetic run in fifty ended in another state."}, "notes": ["The moments are spins alone, and a site's is that within a sphere whose radius is about 0.4 of its atom's shortest bond.", "A label such as Cs3 counts that element's sites, in the structure's order.", "This is the lowest state found from 21 collinear starts."], "caution": "Some of these results are doubtful; see the notes after them.", "structure": {"cell": {"a": 16.074, "b": 7.074, "c": 9.238, "beta": 126.58}, "sites": [["Cs", "2a", 0, 0, 0], ["Cs", "4c", 0.0281, 0.4741, 0.7447], ["Cs", "4c", 0.2222, 0.432, 0.2744], ["O", "2a", 0, 0.3876, 0], ["Br", "4c", 0.2281, 0.43, 0.6734]], "relaxed_in": "r²SCAN+rVV10", "starting_structure": "a calculated one from the Alexandria database"}, "values": {"magnetic_order": "antiferromagnetic", "kind_of_order_is_decided_in_this_method": true, "net_moment_μB_per_formula_unit": 0.0, "site_moments_μB": {"Cs3": [0.01, -0.01], "O": [0.01, -0.01]}}, "ground_state": {"method": "r²SCAN+rVV10", "program": "dft", "energy_above_hull_meV_per_atom": null}, "notes_on_the_results": {"notes": ["The crystal's relaxation moved far from the starting structure.", "The spin density's absolute value adds up to 0.72 μB per formula unit, and the moments within atomic spheres, without their signs, to 0.03. Before it's relaxed, this state lies 8.7 meV per atom below the one without spin. Another pattern of the spins is too close in energy to rank, so the pattern is in doubt, and with it the bands near the Fermi level. DFT often gives a crystal a spread spin that the real one lacks, so that spin, and any gap that it opens, may not be real.", "In its magnetic order, a distortion strains the crystal by up to 0.4% and shifts atoms by up to 0.01 Å, which is averaged out in the structure that is given.", "The energy above the hull has no value, since the competing phases weren't searched for spins that no one atom holds, which could lower them too. The crystal's state without spin lies at least 94 meV per atom above the hull, by our list of measured and predicted phases in the same method, and perhaps much more."]}}